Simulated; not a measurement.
{"formula": "Y4IrZn3", "space_group": "P4/mmm", "property": "Mössbauer parameters", "of": {"nucleus": "193Ir"}, "method": {"name": "r²SCAN", "program": "dft", "known_error": "These runs use's own PAW data, which differ from the ground state's."}, "notes": ["Spin–orbit coupling is left out, which can move the gradients at and beside Ir. In our tests it moved some heavy elements' by next to nothing, and Bi's in Bi₂Se₃ by over half."], "structure": {"cell": {"a": 3.518, "c": 14.147}, "sites": [["Y", "2g", 0, 0, 0.1157], ["Y", "2g", 0, 0, 0.3724], ["Ir", "1c", 0.5, 0.5, 0], ["Zn", "1d", 0.5, 0.5, 0.5], ["Zn", "2h", 0.5, 0.5, 0.2479]], "relaxed_in": "r²SCAN", "starting_structure": "a calculated one from the Alexandria database"}, "values": {"sites": {"Ir": {"isomer_shift_mm_per_s": 1.66, "quadrupole_splitting_mm_per_s": -0.26, "Vzz_1e21_V_per_m2": -1.71, "asymmetry": 0, "Vzz_axis": "along c"}}}, "ground_state": {"method": "r²SCAN", "program": "dft", "energy_above_hull_meV_per_atom": 33, "magnetic_order": "none"}, "notes_on_the_results": {"notes": ["The parameters are for atoms at rest. Velocities are for the γ ray of 73 keV. The splitting has the sign of eQVzz, for the ground level's tabulated quadrupole moment Q of +751 mb (Stone, IAEA, INDC(NDS)-0833, 2021).", "At Ir, a coarser mesh of k-points changes the quadrupole splitting by 0.04 mm/s.", "By Löwdin's projections in the DFT code, Ir's d orbitals hold 8.17 electrons, and dxy + dx²−y² − (dxz + dyz)/2 − dz² is +0.01, with z along the axis of Vzz. These counts move charge from anions to cations, so they compare only between sites with like neighbours, and to about 0.03 electron. A positive imbalance makes Vzz more positive, but uneven p orbitals, which aren't counted, often outweigh it.", "The isomer shift is against Ir metal, from the density at the nucleus by a straight line that is fitted to the measured shifts of 7 sites. So few sites make the known error itself unsure, and five of them are complex ions, which we calculated in salts of our own choice."]}, "run_times": {"this_property": ["r²SCAN single point with electric field gradients (8 atoms, 2,312 k-points): 66 s on 4 vCPUs (Intel Xeon).", "r²SCAN single point with electric field gradients on a coarser k-mesh as a check (8 atoms, 1,014 k-points): 31 s on 4 vCPUs (Intel Xeon).", "r²SCAN single point (8 atoms, 512 k-points): 23 s on 4 vCPUs (AMD EPYC).", "Together these used 8.0 vCPU-minutes."]}}